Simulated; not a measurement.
{"formula": "Li2PbPuCl8", "space_group": "P-1", "property": "refractive index and optical absorption", "method": {"name": "r²SCAN+rVV10 by independent particles, moved to HSE06's gap, without excitons, local fields, phonons or spin–orbit coupling", "program": "dft", "known_error": "We have no test on magnets, and in our tests on 54 other crystals with direct gaps over 1.2 eV, it missed the refractive index measured below the gap by 3% on average."}, "notes": ["Spin–orbit coupling, which is left out, splits a partly filled f shell, and may change the gap and this spectrum markedly.", "The onsets share the error of HSE06's gap. We have no test on such magnets, and in our tests on four magnetic dioxides of actinides HSE06 missed the measured gap by 0.3 eV on average.", "Coordinates of k are in the reciprocal axes of the conventional cell.", "The remaining notes are on the crystal's structure and ground state.", "A partly filled 5f shell has several states in r²SCAN, and a calculation can end in one that is up to 0.1 eV per atom above the lowest, with another gap and another ranking of the magnetic orders.", "r²SCAN puts the filled 5f levels of plutonium too high and the empty ones too low, so the real gap may be much wider than r²SCAN's, as it was by 1.5 to 2 eV in our tests of three dioxides.", "r²SCAN+rVV10 can choose the wrong magnetic order, or give one to a crystal that really has none."], "caution": "Some of these results are doubtful; see the notes after them.", "values": {"refractive_index_at_long_wavelengths": 1.86, "electronic_permittivity": 3.46, "refractive_index_at_589_nm": 1.94, "refractive_index_at_589_nm_by_polarisation": {"at 34° from b": 1.85, "at 36° from a": 1.96, "at 15° from c": 2.0}, "birefringence_at_long_wavelengths": 0.111, "birefringence_at_589_nm": 0.152, "abbe_number": null, "onset_of_direct_absorption_at_1_per_μm_eV": 2.34, "onset_above_band_gap_eV": 0.43, "onset_of_direct_absorption_at_10_per_μm_eV": 4.92, "direct_absorption_at_589_nm_per_μm": 0.84, "efficiency_of_an_ideal_solar_cell_0.5_μm_thick_by_direct_absorption_percent": 15.6}, "structure": {"cell": {"a": 6.249, "b": 6.489, "c": 8.521, "alpha": 71.68, "beta": 89.56, "gamma": 79.32}, "sites": [["Li", "2i", 0.4585, 0.3549, 0.1743], ["Pb", "1a", 0, 0, 0], ["Pu", "1b", 0, 0, 0.5], ["Cl", "2i", 0.1241, 0.2284, 0.6709], ["Cl", "2i", 0.0949, 0.2639, 0.2083], ["Cl", "2i", 0.3801, 0.751, 0.5549], ["Cl", "2i", 0.423, 0.7357, 0.0602]], "relaxed_in": "r²SCAN+rVV10", "starting_structure": "a calculated one from the Alexandria database"}, "ground_state": {"method": "r²SCAN+rVV10", "program": "dft", "energy_above_hull_meV_per_atom": 58, "magnetic_order": "ferromagnetic", "kind_of_order_is_decided_in_this_method": false}, "notes_on_the_results": {"notes": ["Every transition is moved up by 1.07 eV, which makes the least direct gap 1.92 eV, as in HSE06. That is also its band gap.", "The transition across r²SCAN+rVV10's least direct gap, at the zone-boundary point k = (0, 0, 0.5), is forbidden or nearly so: its Kane energy 2|p|²/m is under 0.01 eV. No transition at that point up to 3.0 eV higher has a mean Kane energy of 1 eV.", "Direct absorption that is under 1 per μm, but can still matter in a thick piece, begins at the least direct gap of 1.92 eV.", "Some polarisation reaches 1 per μm at 2.00 eV, and at 2.93 eV all of them do, a spread of 0.93 eV. The first polarisation lies at 32° from c and the last at 27° from a, 38° apart. In between, the strongest absorption falls back to 1.4 per μm, at 2.30 eV.", "Up to 9 eV, the mean ε₂, smoothed by 0.1 eV, has peaks of 0.60 at 3.8 eV, 2.2 at 5.6 eV and 5.1 at 6.9 eV.", "Light of 589 nm lies above the direct gap, so the index there is the real part of a complex one, which we haven't tested and which can change fast with the wavelength. The mean index rises by 0.0154 from 656 to 486 nm, for an Abbe number of 60.6, which doesn't count, since the crystal absorbs at or near those wavelengths.", "Sunlight (AM1.5G) offers 16.6 mA/cm² above the band gap of 1.92 eV, of which a film 500 nm thick on a mirror, with no reflection at its front, absorbs 10.6. With only the radiative loss of a perfect absorber with that gap, a film's efficiency would be 15.6%. That is as uncertain as the absorption near the edge.", "The shift exceeds the gap that it corrects, so the strength of the absorption near the edge is uncertain. Where that absorption is strong, the index is uncertain too, even at long wavelengths. In a magnet one shift for all transitions is crude, and those within an ion's own shell, which colour many such crystals, are missing. With Pb and Pu, spin–orbit coupling could lower the edge by anything from almost nothing to about 1.2 eV, and no value from this spectrum is corrected for that. If p, d or f levels of Pb and Pu form a band edge, spin–orbit coupling mixes them, which can brighten a weak or forbidden transition, though not one that parity forbids, and can shrink the spread between polarisations. r²SCAN+rVV10 misplaces the f levels of Pu, so the transitions from or to them are unreliable.", "The remaining notes are on the crystal's structure and ground state.", "The ground state's moments on plutonium are the spins alone, without the orbital moments that spin–orbit coupling brings. The real moments on plutonium, and their order, may be quite different, or they may vanish.", "The magnetic order is undecided, since the lowest states are too close to rank with confidence.", "The gap depends on the order: in r²SCAN+rVV10 and on the same k-points, another state, with opposed spins and no net moment, has a gap that is 0.10 eV wider."]}, "run_times": {"this_property": ["HSE06 single point with band energies, 2 runs (12 atoms, 24 k-points, bands at 5 k-points, spin-polarised): 8.8 to 11 min each on 16 vCPUs.", "PBEsol+U single point, 2 runs (12 atoms, 12 k-points, spin-polarised): 13 to 26 s each on 4 vCPUs (Intel Xeon).", "PBEsol+U search for the lowest filling of the orbitals (12 atoms, 12 k-points, spin-polarised, light settings): 3.0 min on 4 vCPUs (Intel Xeon).", "r²SCAN+rVV10 single point with independent-particle optics, 2 runs (12 atoms, 120 k-points, spin-polarised): 67 s (1 k-point for the optics, 31 empty bands) and 15 min (70 empty bands, k·p interpolation between the k-points) on 16 vCPUs (AMD EPYC).", "Together these used 9.9 vCPU-hours."]}}